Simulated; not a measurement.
{"formula": "Rb3Ta2AsS11", "space_group": "Cc", "property": "relaxed structure and ground state", "method": {"name": "rev-vdW-DF2", "program": "VASP 6.6.1", "in_general": "The crystal is relaxed with density functional theory in VASP, a plane-wave PAW code, using rev-vdW-DF2, a nonlocal van der Waals functional, with spin. DFT starts from a learned potential's guess (PET-MAD or PET-OMat) where that lies near the starting structure, and from the starting structure too where the guess goes far. A few collinear magnetic orders are tried wherever a moment survives, and the relaxation keeps the starting symmetry unless such an order lowers it. All this is at 0 K, for perfectly ordered crystals, without zero-point energy, spin–orbit coupling or a Hubbard U. VASP gives the energies, forces and stresses, and our own optimiser moves the atoms and the cell, with the stress corrected for the finite cutoff."}, "structure": {"cell": {"a": 14.498, "b": 12.816, "c": 9.588, "beta": 99.19}, "sites": [["Rb", "4a", 0, 0.0668, 0], ["Rb", "4a", 0.1173, 0.4183, 0.7572], ["Rb", "4a", 0.2473, 0.0769, 0.668], ["Ta", "4a", 0.2, 0.2308, 0.2764], ["Ta", "4a", 0.3845, 0.2942, 0.0895], ["As", "4a", 0.4656, 0.1587, 0.8255], ["S", "4a", 0.0322, 0.1672, 0.679], ["S", "4a", 0.0955, 0.3065, 0.0742], ["S", "4a", 0.118, 0.3428, 0.4297], ["S", "4a", 0.1319, 0.0828, 0.3302], ["S", "4a", 0.2031, 0.2095, 0.0195], ["S", "4a", 0.2979, 0.4586, 0.0356], ["S", "4a", 0.3049, 0.406, 0.2434], ["S", "4a", 0.3316, 0.2517, 0.4735], ["S", "4a", 0.3663, 0.1676, 0.3003], ["S", "4a", 0.3995, 0.3181, 0.8358], ["S", "4a", 0.3982, 0.1044, 0.0167]], "relaxed_in": "rev-vdW-DF2", "starting_structure": "a measured one from the Crystallography Open Database", "before_relaxation": {"space_group": "Cc", "cell": {"a": 14.44, "b": 12.801, "c": 9.569, "beta": 99.29}, "sites": [["Rb", "4a", 0, 0.0663, 0], ["Rb", "4a", 0.1193, 0.4194, 0.7569], ["Rb", "4a", 0.2507, 0.0773, 0.6703], ["Ta", "4a", 0.2014, 0.2295, 0.277], ["Ta", "4a", 0.3872, 0.2915, 0.0916], ["As", "4a", 0.4683, 0.1561, 0.8298], ["S", "4a", 0.0332, 0.1669, 0.6801], ["S", "4a", 0.0978, 0.3037, 0.073], ["S", "4a", 0.1197, 0.3425, 0.4296], ["S", "4a", 0.1335, 0.0831, 0.33], ["S", "4a", 0.2045, 0.2077, 0.0213], ["S", "4a", 0.3, 0.4543, 0.0349], ["S", "4a", 0.306, 0.4042, 0.241], ["S", "4a", 0.3334, 0.2501, 0.4741], ["S", "4a", 0.3675, 0.1667, 0.303], ["S", "4a", 0.4019, 0.3134, 0.838], ["S", "4a", 0.4046, 0.1026, 0.0206]]}}, "values": {"volume_Å3_per_atom": 25.86, "density_g_per_cm3": 3.95, "formation_energy_eV_per_atom": -0.911, "band_gap_eV": 1.76, "least_direct_gap_eV": 1.84, "magnetic_order": "none"}, "measured": ["Measured at 100 K: a = 14.440 Å, b = 12.801 Å, c = 9.569 Å and β = 99.29° (Bera et al., Journal of the American Chemical Society, 2008; COD 4101694). The relaxed volume is 0.8% larger. In the measured cell, the relaxed fractional coordinates put every atom within 0.07 Å of its measured place."], "notes_on_the_results": {"notes": ["Relaxed Rb₃Ta₂AsS₁₁: space group Cc, 34 atoms in the primitive cell, 25.86 Å³ per atom, 3.95 g/cm³", "Neighbours: Rb1 has 11 S at 3.31 to 4.02 Å and 1 Ta at 4.03 Å [1 more S at 4.22 Å]. Rb2 has 11 S at 3.29 to 3.95 Å and 1 As at 3.90 Å [1 more S at 4.24 Å]. Rb3 has 10 S at 3.20 to 3.99 Å and 1 As at 3.45 Å [2 more S at 4.32 to 4.36 Å]. Ta1 has 7 S at 2.24 to 2.76 Å [distorted TaS₇ pentagonal bipyramid]. Ta2 has 7 S at 2.23 to 2.82 Å [distorted TaS₇ pentagonal bipyramid]. As has 3 S (2 at 2.27 and 1 at 2.32 Å) and 2 Rb at 3.45 and 3.90 Å. S1 and S4 have 1 Ta at 2.23 to 2.24 Å and 4 Rb at 3.20 to 3.49 Å. S2 and S6 have 1 S at 2.09 to 2.12 Å, 1 Ta at 2.46 Å (S–S–Ta 65°) and 3 Rb (2 at 3.31 to 3.47 and 1 at 3.93 to 3.95 Å). S3 has 1 As at 2.27 Å, 1 Ta at 2.49 Å (As–S–Ta 105°) and 2 Rb at 3.29 and 3.48 Å. S5 has 1 S at 2.12 Å, 2 Ta at 2.49 and 2.82 Å and 4 Rb at 3.45 to 3.95 Å. S7 and S9 have 1 S at 2.09 to 2.11 Å, 2 Ta at 2.47 to 2.76 Å and 2 Rb at 3.46 to 3.89 Å. S8 has 1 S at 2.11 Å, 1 Ta at 2.48 Å (S–S–Ta 66°) and 2 Rb at 3.27 and 3.35 Å. S10 and S11 have 1 As at 2.27 to 2.32 Å, 1 Ta at 2.50 to 2.55 Å (As–S–Ta 90 to 92°) and 3 Rb at 3.63 to 4.02 Å. The shortest Ta–Ta distance is 3.54 Å.", "Formation energy: −0.911 eV per atom, from bcc Rb (space group Im-3m), bcc Ta (space group Im-3m), grey As (space group R-3m) and orthorhombic S₈ (space group Fddd).", "Magnetism: no moments survive from a start with parallel spins.", "Band gap (rev-vdW-DF2): 1.76 eV, indirect, from Γ to a point near k = (0.86, 0, −0.58). The least direct gap is 1.84 eV, at a point near k = (0.69, 0.03, 0.41). Here k is in the reciprocal axes of the conventional cell."]}, "run_times": {"this_calculation": ["The learned potential PET-MAD, first guess at the structure, which DFT may not use (34 atoms): 19 s on 4 vCPUs (AMD EPYC).", "VASP, rev-vdW-DF2 single point, 2 runs (34 atoms): 4.5 min (24 k-points) and 4.6 min (9 k-points, spin-polarised, light settings) on 32 vCPUs (AMD EPYC).", "The learned potential PET-OMat, finite-difference Hessian to precondition DFT's relaxation (34 atoms): 14 s on 4 vCPUs (Intel Xeon).", "VASP, rev-vdW-DF2 relaxation (34 atoms, 9 k-points, 5 steps): 15 min on 32 vCPUs (AMD EPYC).", "VASP, rev-vdW-DF2 single point with band energies (34 atoms, 12 k-points, bands at 148 k-points): 34 min on 32 vCPUs (AMD EPYC).", "Together these used 31 vCPU-hours."]}}